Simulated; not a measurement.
{"formula": "CaMnF5", "space_group": "P2_1/c", "property": "relaxed structure and formation energy", "method": {"name": "r²SCAN+U (U = 1.7 eV on Mn)", "program": "dft", "known_error": "On oxides and halides with a U in our tests, it missed measured formation enthalpies by 0.03 eV per atom and volumes by 1% on average. Its competing phases and elements may have used any of our builds. Put on one zero, their energies agreed within 0.13 meV per atom in nine of ten, but about one magnetic run in fifty ended in another state."}, "notes": ["A learned potential took the relaxation's first steps, and DFT finished it. No distortion of lower symmetry was looked for, except any that an order of spins or orbitals brings, so the crystal may be unstable against one.", "The hull is built from a list of measured and predicted phases of these elements, in the same method. Most of those were relaxed by a learned potential and then loosely by DFT, which in a few left the potential's cell as it was.", "The energies of the metals with a U, and of O₂, F₂ and Cl₂, each have a shift that is fitted to measured formation enthalpies.", "In our tests on fluorides of Cr and Co, the method favoured the metal's higher valence by about 0.2 eV per metal atom, which bears on the energy above the hull.", "A label such as F1 counts that element's sites, in the structure's order.", "The formation energy is relative to fcc Ca, Mn's fitted energy and F₂'s fitted energy.", "The relaxed crystal is itself among the listed phases, one from the Materials Project.", "In our tests on five chlorides and bromides, the gap in r²SCAN with a U was up to 1.5 eV too narrow. We have tested no fluoride, whose gap may be several eV too narrow.", "r²SCAN+U can choose the wrong magnetic order, or give one to a crystal that really has none."], "caution": "Some of these results are doubtful; see the notes after them.", "values": {"formation_energy_eV_per_atom": -3.412, "energy_above_hull_meV_per_atom": 0, "band_gap_eV": 2.11, "gap_is_direct": true, "least_direct_gap_eV": 2.11, "density_g_per_cm3": 3.16, "volume_Å3_per_atom": 14.24, "magnetic_order": "antiferromagnetic", "kind_of_order_is_decided_in_this_method": true, "net_moment_μB_per_formula_unit": 0.0, "dimensions_of_bonding": 3, "is_polar": false, "nearest_neighbours_Å": {"Mn–F": 1.83, "Ca–F": 2.22}, "neighbours": {"Ca": "7 F at 2.22 to 2.49 Å", "Mn": "6 F at 1.83 to 2.08 Å [MnF₆ octahedron, uneven bonds, angles 81 to 98°]", "F1 and F2": "1 Mn at 1.89 to 1.91 Å and 2 Ca at 2.32 to 2.49 Å", "F3": "2 Mn at 2.08 Å (145° apart) and 1 Ca at 2.29 Å", "F4 and F5": "1 Mn at 1.83 to 1.84 Å and 1 Ca at 2.22 to 2.23 Å"}, "shortest_distances_of_other_pairs_Å": {"Ca–Mn": 3.51, "Ca–Ca": 3.96, "Mn–Mn": 3.97}, "lowest_mixture_of_other_formulas": [{"formula": "MnF3", "space_group": "C2/c", "share_of_atoms": 0.571, "formation_energy_eV_per_atom": -2.774, "structure_is_from": "the Materials Project"}, {"formula": "CaF2", "space_group": "Fm-3m", "share_of_atoms": 0.429, "formation_energy_eV_per_atom": -4.259, "structure_is_from": "the Materials Project"}], "energy_above_that_mixture_meV_per_atom": -1}, "measured": ["Measured on CaMnF5 (P2/c): volume 14.28 Å³/atom (293 K, diffraction)."], "structure": {"cell": {"a": 5.425, "b": 9.94, "c": 7.934, "beta": 111.22}, "sites": [["Ca", "4e", 0.0292, 0.0196, 0.255], ["Mn", "4e", 0.3804, 0.2468, 0.5981], ["F", "4e", 0.1, 0.1205, 0.5562], ["F", "4e", 0.1361, 0.1123, 0.0034], ["F", "4e", 0.324, 0.1949, 0.3333], ["F", "4e", 0.3429, 0.6358, 0.364], ["F", "4e", 0.3874, 0.6085, 0.8075]], "relaxed_in": "r²SCAN+U (U = 1.7 eV on Mn)", "before_relaxation": {"source": "a calculated one from the Alexandria database", "space_group": "P2_1/c", "cell": {"a": 5.511, "b": 10.099, "c": 8.034, "beta": 111.1}, "sites": [["Ca", "4e", 0.0294, 0.0196, 0.2549], ["Mn", "4e", 0.3829, 0.2474, 0.598], ["F", "4e", 0.1055, 0.119, 0.5587], ["F", "4e", 0.1362, 0.1127, 0.0023], ["F", "4e", 0.3247, 0.1925, 0.333], ["F", "4e", 0.3415, 0.6339, 0.3643], ["F", "4e", 0.3811, 0.6105, 0.8069]]}}, "notes_on_the_results": {"notes": ["Through its 7 F, Ca shares edges with 2 Ca and 2 Mn, and corners with 4 Mn. Through its 6 F, Mn shares edges with 2 Ca, and corners with 4 Ca and 2 Mn (Mn–F–Mn 145°).", "Another structure of this formula, in space group C2/c, lies 1 meV per atom below the crystal, which counts as a tie, and its volume is about 2% larger.", "Occupations of the d shells' natural orbitals, out of 1 for each spin, with U = 1.7 eV on Mn: Mn, majority 0.99 × 4, 0.34 and minority 0.21, 0.13, 0.08, 0.06 × 2.", "The electrons with a U may settle in several states, and this is the lowest that a search found in this cell.", "The band gap is direct, at the zone-boundary point k = (0.5, 0, −0.5). The conduction bands are as low at the zone-boundary point k = (0.5, 0, 0), to within 0.01 eV. Here k is in the reciprocal axes of the conventional cell."]}, "run_times": {"relaxation_and_ground_state": ["The learned potential PET-OMat, first guess at the structure, which DFT may not use (28 atoms): 10 s on 4 vCPUs (AMD EPYC).", "r²SCAN+U single point, 19 runs (spin-polarised): from 10 s (28 atoms, 24 k-points, light settings) to 57 s (28 atoms, 108 k-points) on 16 vCPUs, summing to 6.5 min.", "r²SCAN+U single point, 2 runs (28 atoms, 12 k-points, spin-polarised, light settings): 20 s each on 4 vCPUs (Intel Xeon).", "r²SCAN+U search for the lowest filling of the orbitals, 2 runs (28 atoms, 6 k-points, spin-polarised, light settings): 21 to 59 s each on 4 vCPUs (Intel Xeon).", "r²SCAN+U relaxation, 2 runs (28 atoms, 24 k-points, spin-polarised): 24 s (6 steps) and 26 s (5 steps) on 16 vCPUs (Intel Xeon).", "r²SCAN+U single point with band energies, 2 runs (28 atoms, 108 k-points, spin-polarised): 90 s (bands at 107 k-points) and 2.2 min (bands at 83 k-points) on 16 vCPUs (Intel Xeon).", "Together these used 3.1 vCPU-hours."]}}